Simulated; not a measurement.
{"formula": "BaLaCuO4", "space_group": "I4mm", "property": "effective masses", "method": {"name": "r²SCAN without spin–orbit coupling or phonons, as the bare bands' conductivity masses, averaged over each edge's carriers at 300 K", "program": "The DFT code and BoltzTraP2 26.3.1", "known_error": "We have no test on magnets or on bands as narrow as its electrons', whose masses depend strongly on the functional, and whose real carriers often hop as small polarons."}, "notes": ["A carrier's mass is the harmonic mean over directions.", "The distance to the next band is the least at one k-point, among the states within 0.1 eV of the edge.", "The masses are averaged over magnetic domains.", "The moments are held in their order, which a real crystal may have lost at 300 K. Another order, even of nearly the same energy, can halve or double a heavy mass.", "Values are capped at 50 mₑ. A heavier mass is only rough, and the interpolation's noise can make it far too light.", "The remaining notes are on the crystal's structure and ground state.", "r²SCAN can choose the wrong magnetic order, or give one to a crystal that really has none."], "caution": "Some of these results are doubtful; see the notes after them.", "values": {"electron_mass_mₑ": 3.1, "electron_masses_by_direction_mₑ": {"in the ab plane": 3.1, "along c": 3.0}, "electron_density_of_states_mass_mₑ": 2.9, "effective_density_of_conduction_states_at_300_K_per_cm3": 1.3e+20, "distance_to_the_next_conduction_band_of_its_spin_eV": 0.2, "hole_mass_mₑ": 0.48, "hole_masses_by_direction_mₑ": {"in the ab plane": 0.32, "along c": "over 50"}, "hole_density_of_states_mass_mₑ": 1.8, "effective_density_of_valence_states_at_300_K_per_cm3": 6.1e+19, "distance_to_the_next_valence_band_of_its_spin_eV": 0.21}, "structure": {"cell": {"a": 3.907, "c": 12.874}, "sites": [["Ba", "2a", 0, 0, 0], ["La", "2a", 0, 0, 0.28], ["Cu", "2a", 0, 0, 0.6445], ["O", "2a", 0, 0, 0.4661], ["O", "2a", 0, 0, 0.8003], ["O", "4b", 0, 0.5, 0.1536]], "relaxed_in": "r²SCAN", "starting_structure": "a calculated one from the Alexandria database"}, "ground_state": {"method": "r²SCAN", "program": "dft", "energy_above_hull_meV_per_atom": 21, "magnetic_order": "antiferromagnetic"}, "notes_on_the_results": {"notes": ["Holes: 0.32 mₑ in the ab plane and 100 along c, with a harmonic mean of 0.48. Their density-of-states mass, with all bands and valleys, is 1.81 mₑ. At the edge's own wavevector, the next band of its spin lies 0.57 eV lower. Among the states within 0.1 eV of the edge, that vertical distance falls to about 0.21 eV.", "The gap of these bands, 0.68 eV, is well under HSE06's, 1.91, but HSE06 can overstate the gaps of such compounds, so either may be the nearer.", "The magnetic cell is twice as large as the crystal's primitive cell. That folds the bands, so the next band can be the same one, brought from another wavevector.", "The remaining notes are on the crystal's structure and ground state.", "Without a U, the gap in r²SCAN of a compound with moments on an open d shell can be several times too narrow."]}, "run_times": {"this_property": ["r²SCAN single point with band energies, 6 runs (14 atoms, 200 k-points, spin-polarised): from 19 s (bands at 58 k-points) to 51 s (bands at 320 k-points) on 16 vCPUs (AMD EPYC), summing to 4.1 min.", "BoltzTraP2, band interpolation and Boltzmann transport (14 atoms, 8 bands, 813 irreducible k-points): 32 s on 4 vCPUs (AMD EPYC).", "Together these used 67 vCPU-minutes."]}}